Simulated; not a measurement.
{"material": "amorphous Sn₇₃Ga₁₈Ge₉ oxide", "family": "amorphous oxide semiconductors", "design": {"base": "Sn", "second": "Ga", "second_percent": 18, "third": "Ge", "third_percent": 9, "fourth": null, "fourth_percent": 0}, "nominal_atomic_percent": {"Ga": 6.19, "Ge": 3.09, "O": 65.64, "Sn": 25.09}, "method": "One cell of this glass, which learned potentials quenched from the melt and DFT then relaxed. One cell's values scatter about the glass's. Springs kept the hot anions from pairing. So fast a quench leaves more disorder than a real glass has, and the composition may really crystallise or unmix. VASP then calculated the cells in r²SCAN+rVV10 at one k-point, without spin. A cell counts as relaxed if no force is over 0.15 eV/Å. A learned potential proposes how the ions follow a strain or a field, and directions in which it slides are pinned. That can leave one cell's modulus a fifth too high. The moduli are Voigt's averages, an upper bound. Neighbours are counted within 1.32 times the cation's usual distance to its three nearest anions, and their means are over the cations. The mean bond length averages each kind of bond's median. The formation energy is from the elements' crystals and molecules, whose runs had their own cutoff and k-meshes, with no correction. The electrons' responses are plain r²SCAN's. ε∞ is from our DFT code, by perturbation theory on a 3×3×3 mesh, with the cells as VASP had relaxed them. The ions' part of κ is VASP's, with Born charges from a finite field at one k-point. The spectrum is VASP's, of independent electrons on a 3×3×3 mesh, with the empty bands raised by HSE06's shift. Tauc's line is fitted where α is 30,000 to 200,000 per cm, and no gap is given where it ends well below the cells' lowest transitions. The index is at 633 nm, from our DFT code's ε∞, with that spectrum's dispersion.", "check_against_measurements": {"summary": "Against measurements on dense films and bulk glasses of oxides and oxynitrides, this method's mean error, and its root-mean-square error in a change, were: density 1% low and 5% (45 cases); Young's modulus 18% low and 21% (29 cases); index 1% high and 3% (34 cases); dielectric constant κ 3% low and 37% (76 cases); Tauc gap 13% low and 23% (31 cases, and 1 with no value). Over amorphous materials of all sorts, they were 1% high and 2% for 50 bond lengths, and 1% high and 13% for 53 coordination numbers. No formation energy or thermal conductivity was compared. Those cases had ε∞ from VASP's finite field at one k-point, so the index and κ with our DFT code's ε∞ haven't been compared with measurements.", "properties": {"density": {"bar": "met", "least_change_taken_as_resolved": "12%"}, "Young's modulus": {"bar": "missed, with an error in a change of 21% (23% among films), against a bar of 11% and 64% for predicting no change", "least_change_taken_as_resolved": "26%"}, "refractive index": {"bar": "missed, with an error in a change of 4.1% among films, against a bar of 3.5% and 19% for predicting no change", "least_change_taken_as_resolved": "7%"}, "dielectric constant κ": {"bar": "missed, with an error in a change of 37% (45% among films), against a bar of 15% and 90% for predicting no change", "least_change_taken_as_resolved": "57%"}, "mean bond length": {"bar": "missed, with an error in a change of 2.7% among films, against a bar of 2% and 22% for predicting no change", "least_change_taken_as_resolved": "4%"}, "mean coordination number": {"bar": "missed, with an error in a change of 13% (15% among films), against a bar of 10% and 69% for predicting no change", "least_change_taken_as_resolved": "17%"}}}, "atoms_in_the_cell": {"Ga": 6, "Ge": 3, "O": 65, "Sn": 25}, "density_g_per_cm3": 6.492, "mean_coordination": 5.765, "mean_bond_length_angstrom": 2.031, "formation_energy_ev_per_atom": -1.78, "static_dielectric_constant": 17.2, "refractive_index": 2.131, "electronic_dielectric_constant": 4.316, "hse06_gap_between_levels_at_gamma_ev": 2.275, "failures": ["It gave no elastic constants. They came out unstable, which this method's noise can cause."], "structure_from_the_learned_potential": {"cubic_cell_side_angstrom": 10.628, "positions_angstrom": {"Ga": [[4.759, 5.68, 5.472], [0.505, 2.545, 8.187], [4.634, 2.763, 1.372], [6.574, 0.953, 6.669], [6.831, 7.994, 5.564], [8.021, 5.535, 4.213]], "Ge": [[8.329, 1.838, 10.215], [0.485, 8.016, 10.038], [9.741, 5.23, 10.075]], "O": [[8.769, 5.057, 5.878], [9.986, 1.64, 9.572], [4.629, 3.897, 4.789], [2.019, 2.083, 9.245], [0.338, 4.049, 9.686], [6.951, 9.94, 1.832], [5.725, 7.844, 7.052], [4.619, 2.669, 10.118], [10.426, 6.568, 0.444], [1.284, 6.778, 2.844], [0.663, 6.256, 6.27], [0.577, 2.933, 1.866], [5.715, 4.088, 1.996], [7.439, 2.896, 9.129], [9.687, 3.031, 7.069], [5.377, 1.554, 2.6], [9.344, 8.49, 9.49], [6.654, 9.26, 4.282], [2.07, 7.961, 0.425], [9.903, 4.95, 3.316], [8.729, 4.442, 0.648], [0.955, 6.814, 8.867], [5.417, 0.983, 5.158], [7.92, 1.208, 4.228], [1.508, 3.463, 6.817], [8.315, 0.425, 7.107], [8.108, 0.07, 9.912], [7.661, 3.794, 3.58], [5.345, 5.58, 10.325], [6.402, 8.616, 9.427], [2.993, 0.969, 6.809], [9.093, 7.228, 4.309], [7.679, 6.839, 10.525], [5.437, 0.271, 7.944], [2.995, 8.752, 7.177], [0.26, 9.046, 7.306], [3.431, 6.599, 4.537], [4.022, 9.339, 2.004], [2.544, 1.34, 1.164], [9.923, 0.867, 2.597], [0.324, 0.832, 7.314], [8.889, 5.549, 8.572], [7.983, 2.11, 1.256], [3.694, 10.254, 9.66], [1.278, 8.497, 4.979], [3.581, 9.601, 4.614], [6.895, 2.753, 6.249], [3.823, 6.583, 2.058], [1.486, 9.807, 2.413], [6.387, 5.236, 7.849], [9.287, 8.681, 1.823], [4.336, 2.99, 7.468], [2.99, 1.807, 3.884], [3.748, 5.535, 7.052], [3.076, 3.924, 1.651], [7.747, 6.348, 2.47], [0.787, 9.802, 10.008], [1.869, 4.18, 4.504], [6.412, 6.267, 4.973], [8.256, 7.805, 6.813], [0.884, 0.667, 4.901], [10.134, 2.724, 4.507], [3.795, 7.306, 9.01], [2.854, 4.834, 9.766], [9.363, 9.742, 4.95]], "Sn": [[8.462, 10.113, 3.186], [0.083, 4.384, 5.545], [2.602, 8.316, 3.404], [4.64, 4.488, 8.742], [4.713, 9.003, 8.345], [2.704, 5.273, 3.137], [1.864, 10.077, 6.137], [7.305, 7.028, 8.456], [3.848, 1.412, 8.65], [7.964, 3.954, 7.448], [5.08, 10.344, 3.481], [10.097, 7.968, 5.832], [9.856, 6.805, 2.458], [9.604, 1.099, 5.631], [3.04, 2.744, 5.656], [3.482, 6.477, 0.143], [1.305, 1.185, 2.975], [2.284, 6.863, 7.423], [9.282, 2.93, 2.612], [6.898, 5.292, 1.033], [2.51, 9.992, 0.654], [6.237, 2.598, 4.21], [1.791, 3.187, 0.264], [9.802, 10.365, 8.615], [7.789, 8.919, 0.324]]}}, "structure_relaxed_by_dft": {"cubic_cell_side_angstrom": 10.591, "positions_angstrom": {"Ga": [[4.755, 5.681, 5.507], [0.498, 2.532, 8.16], [4.537, 2.688, 1.377], [6.55, 0.952, 6.615], [6.819, 7.976, 5.549], [7.992, 5.522, 4.196]], "Ge": [[8.27, 1.82, 10.18], [0.483, 7.983, 10.011], [9.691, 5.206, 10.046]], "O": [[8.748, 5.049, 5.86], [9.937, 1.63, 9.547], [4.602, 3.914, 4.76], [2.015, 2.059, 9.213], [0.327, 4.025, 9.642], [6.91, 9.874, 1.83], [5.687, 7.799, 7.02], [4.607, 2.665, 10.067], [10.398, 6.527, 0.459], [1.3, 6.749, 2.834], [0.667, 6.239, 6.225], [0.576, 2.918, 1.831], [5.65, 4.022, 2.02], [7.387, 2.887, 9.087], [9.63, 2.985, 7.028], [5.378, 1.508, 2.561], [9.304, 8.442, 9.46], [6.643, 9.248, 4.279], [2.058, 7.931, 0.439], [9.884, 4.946, 3.309], [8.694, 4.396, 0.671], [0.948, 6.768, 8.845], [5.373, 0.998, 5.123], [7.881, 1.211, 4.213], [1.495, 3.455, 6.791], [8.282, 0.409, 7.084], [8.054, 0.05, 9.874], [7.641, 3.788, 3.538], [5.327, 5.548, 10.315], [6.359, 8.561, 9.42], [2.991, 0.966, 6.781], [9.046, 7.237, 4.287], [7.663, 6.776, 10.495], [5.428, 0.263, 7.907], [2.99, 8.721, 7.148], [0.274, 8.994, 7.305], [3.421, 6.606, 4.569], [4.011, 9.298, 1.98], [2.63, 1.378, 1.156], [9.893, 0.867, 2.569], [0.332, 0.811, 7.292], [8.858, 5.512, 8.531], [7.933, 2.072, 1.266], [3.684, 10.217, 9.624], [1.259, 8.487, 4.945], [3.575, 9.57, 4.595], [6.862, 2.763, 6.194], [3.856, 6.581, 2.075], [1.493, 9.807, 2.403], [6.35, 5.219, 7.815], [9.276, 8.663, 1.808], [4.329, 2.978, 7.426], [3.012, 1.823, 3.842], [3.714, 5.498, 7.06], [3.044, 3.961, 1.634], [7.711, 6.345, 2.454], [0.785, 9.777, 9.974], [1.862, 4.164, 4.481], [6.393, 6.252, 4.945], [8.233, 7.786, 6.809], [0.907, 0.71, 4.895], [10.094, 2.725, 4.47], [3.785, 7.286, 9.001], [2.832, 4.821, 9.741], [9.351, 9.729, 4.936]], "Sn": [[8.438, 10.091, 3.172], [0.086, 4.373, 5.508], [2.597, 8.29, 3.39], [4.622, 4.461, 8.726], [4.7, 8.968, 8.317], [2.749, 5.264, 3.16], [1.857, 10.048, 6.119], [7.287, 6.99, 8.435], [3.846, 1.403, 8.61], [7.924, 3.937, 7.407], [5.071, 10.295, 3.456], [10.064, 7.947, 5.817], [9.834, 6.791, 2.456], [9.571, 1.116, 5.617], [3.036, 2.732, 5.633], [3.474, 6.452, 0.166], [1.309, 1.21, 2.97], [2.266, 6.845, 7.395], [9.251, 2.93, 2.575], [6.852, 5.234, 1.068], [2.513, 9.972, 0.65], [6.194, 2.608, 4.149], [1.786, 3.195, 0.241], [9.761, 10.323, 8.59], [7.758, 8.866, 0.327]]}}, "run_times": ["r²SCAN response to a field in our DFT code, 4 runs (99 atoms): 27 to 32 s each on one H100."]}